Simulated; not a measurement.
{"what": "the O 1s and Hf 4f XPS lines at a defect", "defect": "interstitial O", "place": "0.3 Å into the amorphous HfO₂ from interface 2, amorphous HfO₂ over amorphous SiO₂", "stack": "amorphous HfO₂ on amorphous SiO₂", "series": ["XPS lines: interstitial O in a stack of amorphous HfO₂ on amorphous SiO₂, by its depth at interface 2, amorphous HfO₂ over amorphous SiO₂"], "model": "The clean cell has 225 atoms and is 11.0 × 11.0 Å in the plane. It repeats 12 Å of amorphous HfO₂ and 12 Å of amorphous SiO₂, with no vacuum. The periodic stack has 12 Å of amorphous HfO₂ and 12 Å of amorphous SiO₂, with two abrupt interfaces and no hydrogen. Both glasses were melted and quenched together, with walls to keep their cations from mixing, on the learned potential NEP89, and then annealed on the learned potential PET-MAD, while a restraint kept the layers from polarising along the normal. This one was chosen from 12 that r²SCAN relaxed, by their energies, gaps, built-in fields and odd coordinations. r²SCAN aged it by keeping whichever of 441 local disturbances lowered it, and relaxed its atoms and its period at a fixed area. It is one model of many possible local structures.", "method": "XPS binding energies by ΔSCF in VASP 6.6.1, with plane waves to 420 eV and PAW potentials, in the screened hybrid HSE06, the meta-GGA r²SCAN and the GGA PBEsol, each self-consistent. A binding energy is the total energy with one core electron taken from one atom, less the ground state's, with the atoms held. The valence electrons relax about the hole. The hole is spherical and has no spin, and the other core electrons are frozen, so there are no multiplets, spin–orbit splittings, satellites or widths. The structures were relaxed beforehand in our DFT code's HSE06. The runs have the one k-point (¼, ¼, ¼). The electron leaves the cell, and the hole's periodic images are removed by this study's own solution of Komsa and Pasquarello's model, with the layers' calculated optical permittivities. That leaves a lone hole at its nearest interface, with the thick layer on each side going on for ever, and with any layer of under 8.5 Å between them as it is. No layer has free carriers. The defect has the lowest form that a search found near its site, from starts that were built by rule or proposed by learned potentials. It's named as it was built, and its bonds show what it became. Only a few of the added and near atoms have a hole. Most near ones were picked for a bond to an added atom or for the largest change of their potential in our DFT code, so they aren't typical. Each charge has the spin that a search for lower electronic states found in our DFT code, and keeps it with the hole. Of the charges that stayed at the defect, those given are up to three that HSE06 has lowest as the Fermi level crosses the gap of amorphous HfO₂, with the one at its top, and the neutral one of a bare O vacancy. None under −4 was tried, and those over +4 only for some impurities and added protons. The defect's own images are removed by that model too, with static permittivities, and its cell is lined up with the clean stack at the far atoms. The PAW files are Hf_sv_GW, O and Si_GW. VASP's warning from BRMIX comes once, as a charged cell's run starts from neutral atoms' densities, and is harmless there. Where mixing didn't settle, a run went on by direct minimisation, and any error from FEXCP is that first try's.", "known_errors": "Against measurements, this study's HSE06 values (r²SCAN's at metals) were off on average by 0.32 eV (28.4%) in 55 shifts of atoms at interfaces or defects (with the right sign in 50 of the 51 of 0.3 eV or more), 0.33 eV (12.1%) in 16 shifts between layers (with the right sign in 16 of the 16 of 0.3 eV or more) and 0.42 eV (42% of a typical shift of 1 eV) in 38 lines counted from another element's or from a metal's Fermi level. Our marks are 25% with nine right signs in ten for each of the first two groups, and 0.5 eV for the third. By those, the first misses. Without GeO₂'s values, whose miss led us to change Ge's PAW file, the first group was 0.29 eV (26.6%) off, and the first misses. 49 more measured values have no calculated one. A measured peak's assignment to a bonding is itself often inferred, and some were measured on another shell, as Ga's and Ge's 3d. Of the shifts in the first two groups, O's 12 were 0.50 eV (32.1%) off. As a test of the frozen core, HSE06's shifts between gas molecules were set against all-electron ΔSCF in PySCF: O 1s was, on average over 15 shifts, 0.02 eV (1%) off; Hf 4f was, on average over 3 shifts, 0.29 eV (21%) too large. In r²SCAN, a cell of twice the area moved six shifts in three clean stacks by up to 0.04 eV (4% of a shift of 1 eV), and a 4 × 4 mesh of k-points by up to 0.01. A shift between two layers includes this model's interface dipole. Its error can only be judged from the band offsets, which have the functional's own error too. In our DFT code's HSE06 its barrier for holes from amorphous HfO₂ into amorphous SiO₂, as a mean over its interfaces, is 0.37 eV (36%) under the median of 2 laboratories' measurements. Over this study's defects the size checks average 0.02, 0.03 and 0.07 eV at charges 0, ±1 and ±2 (about 9, 3 and 6% of the initial-state changes), though far-reaching forms have none. At ±3 and ±4, where few have one, the correction for the defect's images averages 0.4 eV (25%). No higher charge has one, so those are the least sure. ", "notes": ["With the defect in charge −2, 11 bonds beyond the defect's own atoms have formed or broken, so the changes include a rearrangement of the stack.", "An unpaired electron splits the lines of the atoms that it lies on, and the values are of the mean.", "No value is given where it wasn't run, as r²SCAN's hole had drawn electrons into an empty level. That is so in HSE06 for O226 in charge +1 and O59 in charge +1.", "No value is given where the hole pulls an empty level under the filled ones, and draws electrons into it, which sudden photoemission need not do. That is so in r²SCAN and PBEsol for O226 in charge +1, O59 in charge +1 and Hf16 in charge +1.", "A hole and its periodic images can pull an empty level under the filled ones, and the lowest state then has electrons in that level, which sudden photoemission need not put there. Where that happened or was likely, or the run didn't settle, the value is instead that of the state which direct minimisation reaches from the ground state's orbitals, with no empty bands, of which VASP warns. That is so in PBEsol for O226 in charge 0."], "conventions": "A shift is positive where the binding energy is higher, and counts from a layer's mean line in the clean stack: O 1s and Hf 4f from that of the amorphous HfO₂. A mean line is that of the layer's regular inner atoms, with their mean initial state and the mean screening of up to three of them. A shift's initial-state part is that of the core's Kohn–Sham level in the ground state, and its final-state part is the rest, which comes from how the hole is screened. Each binding energy is calculated as a difference from the same line in a gas, and put on an absolute scale by the measured O 1s at 539.9 eV in H₂O (as given in Huang, J. Chem. Theory Comput., 20, 7990, 2024). A shift uses no measured value. The valence edge of amorphous HfO₂ is its bulk's, at the layer's middle in the clean stack, in each functional's own bands, and a crystal's includes spin–orbit coupling. Its distance from this cell's last filled level is our DFT code's, with r²SCAN's for PBEsol. A measurement from the Fermi level is higher by that level's height over the edge. An IAO charge is an atom's charge in our DFT code's intrinsic atomic orbitals, in HSE06, without the hole. Atoms keep their numbers in the clean stack. A depth counts from the plane that divides two layers, which an interface's own atoms can lie on either side of. Interface 1 is amorphous HfO₂ under amorphous SiO₂. Interface 2 is amorphous HfO₂ over amorphous SiO₂. Added atoms follow the last. A change is an atom's binding energy with the defect, less its own in the clean stack. Places in Å count from the defect's centre, with z across the layers. In the model of the images the defect is three Gaussian charges of either sign, at that centre and 4 Å above and below it, which add up to its own and are fitted to the far atoms' levels. A size check is what a cell of twice the area, relaxed again, would add to a line's initial-state part, going by the potential at that atom in our DFT code's HSE06. The values don't include it.", "mean_lines_of_the_clean_stack": [{"line": "Hf 4f", "layer": "amorphous HfO₂", "inner_atoms": 22, "of_which_a_hole_counts_in_the_mean": 3, "shift_eV": "the zero", "Hf 4f binding energy from the valence edge of amorphous HfO₂, less that of gaseous HfF₄ from the vacuum, eV": {"HSE06": -11.5, "r²SCAN": -10.71, "PBEsol": -10.43}, "standard_deviation_of_their_initial_state_shifts_in_PBEsol_eV": 0.26, "slope_of_the_layer's_initial_state_shifts_along_z_in_PBEsol_eV_per_nm": -0.24, "part of the line that is screening by the other layers, in the continuum model, eV": 0.05}, {"line": "O 1s", "layer": "amorphous HfO₂", "inner_atoms": 38, "of_which_a_hole_counts_in_the_mean": 3, "shift_eV": "the zero", "O 1s binding energy from the valence edge of amorphous HfO₂, eV": {"HSE06": 527.54, "r²SCAN": 528.27, "PBEsol": 528.68}, "standard_deviation_of_their_initial_state_shifts_in_PBEsol_eV": 0.28, "slope_of_the_layer's_initial_state_shifts_along_z_in_PBEsol_eV_per_nm": -0.24, "part of the line that is screening by the other layers, in the continuum model, eV": 0.06}, {"line": "O 1s", "layer": "amorphous SiO₂", "inner_atoms": 34, "of_which_a_hole_counts_in_the_mean": 3, "shift_eV": {"HSE06": 1.75, "r²SCAN": 1.81, "PBEsol": 1.71}, "O 1s binding energy from the valence edge of amorphous HfO₂, eV": {"HSE06": 529.28, "r²SCAN": 530.08, "PBEsol": 530.39}, "standard_deviation_of_their_initial_state_shifts_in_PBEsol_eV": 0.18, "slope_of_the_layer's_initial_state_shifts_along_z_in_PBEsol_eV_per_nm": -0.17, "part of the line that is screening by the other layers, in the continuum model, eV": -0.1}], "the_same_atoms_in_the_clean_stack": [{"atom": "O59", "place": "0.1 Å into the amorphous SiO₂ from interface 2", "bonds_angstrom": {"Si128": 1.607, "Hf16": 1.991}, "bond_angles_degrees": [149], "iao_charge": -0.88, "O 1s shift, eV": {"HSE06": 0.33, "r²SCAN": 0.37, "PBEsol": 0.3}, "parts_of_PBEsol's_shift_eV": {"initial_state": -0.48, "final_state": 0.78}}, {"atom": "Hf16", "place": "0.9 Å into the amorphous HfO₂ from interface 2", "bonds_angstrom": {"O214": 1.981, "O59": 1.991, "O112": 2.015, "O208": 2.087, "O102": 2.128}, "iao_charge": 1.61, "Hf 4f shift, eV": {"HSE06": 0.21, "r²SCAN": 0.19, "PBEsol": 0.19}, "parts_of_PBEsol's_shift_eV": {"initial_state": -0.03, "final_state": 0.22}}], "with_the_defect": [{"charge": "+1", "net_spin_moment_mu_B": 1, "hirshfeld_spins_in_dft's_HSE06": {"O59": 0.26, "O226": 0.64}, "place": "0.6 Å into the amorphous HfO₂ from interface 2", "new_bonds_angstrom": {"Hf16–O226": 2.42, "O59–O226": 1.32}, "broken_bonds_angstrom": {"Hf31–O85": 2.87}, "atoms_with_a_hole": [{"atom": "O226", "which": "added", "place": "0.6 Å into the amorphous HfO₂ from interface 2", "bonds_angstrom": {"O59": 1.324, "Hf16": 2.416}, "bond_angles_degrees": [70], "iao_charge": -0.11, "size_check_eV": 0.08}, {"atom": "O59", "which": "bonded to the added O", "place": "0.2 Å into the amorphous SiO₂ from interface 2", "bonds_angstrom": {"O226": 1.324, "Si128": 1.793, "Hf16": 2.317}, "bond_angles_degrees": [78, 114, 148], "iao_charge": -0.3, "size_check_eV": 0.07}, {"atom": "Hf16", "which": "bonded to the added O", "place": "1.0 Å into the amorphous HfO₂ from interface 2", "bonds_angstrom": {"O214": 1.952, "O112": 1.99, "O102": 2.001, "O208": 2.05, "O59": 2.317, "O226": 2.416}, "iao_charge": 1.58, "Hf 4f shift, eV": {"HSE06": 0.74}, "change_eV": {"HSE06": 0.54}, "size_check_eV": 0.03}], "near_atoms_angstrom": {"O226": [0.0, 0.0, 0.0], "O59": [-0.93, 0.43, -0.84], "Hf16": [-0.44, 2.35, 0.37], "O225": [1.94, 0.77, -1.44], "Si128": [-0.93, -0.41, -2.42], "O112": [-1.43, 1.36, 1.79], "O175": [0.45, -1.19, -2.45], "Si149": [1.93, -0.76, -1.89], "O203": [-0.7, -1.95, 1.92], "O74": [2.23, -1.71, -0.61], "O214": [1.47, 2.66, 0.63], "Hf39": [-0.81, -0.23, 3.07], "O65": [1.16, 0.16, 3.01], "O176": [-2.22, -1.36, -2.37], "O42": [-0.89, 0.9, -3.34], "O208": [-1.58, 3.16, -1.12], "Hf4": [3.24, 1.97, -0.45]}, "PBEsol's initial-state changes of the near atoms' lines, with no hole, eV": {"O59 1s": 4.83, "Hf16 4f": 0.48, "O225 1s": 0.69, "Si128 2p": 1.57, "O112 1s": 0.24, "O175 1s": 1.1, "Si149 2p": 0.65, "O203 1s": 0.25, "O74 1s": 0.29, "O214 1s": 0.31, "Hf39 4f": 0.16, "O65 1s": 0.13, "O176 1s": 1.04, "O42 1s": 1.19, "O208 1s": 0.27, "Hf4 4f": 0.34}}, {"charge": "0", "net_spin_moment_mu_B": 0, "place": "0.3 Å into the amorphous HfO₂ from interface 2", "new_bonds_angstrom": {"Hf31–O226": 2.18, "Si146–O226": 1.74, "O223–O226": 1.44}, "broken_bonds_angstrom": {"Hf31–O85": 3.5, "Si146–O223": 2.67}, "atoms_with_a_hole": [{"atom": "O226", "which": "added", "place": "0.3 Å into the amorphous HfO₂ from interface 2", "bonds_angstrom": {"O223": 1.442, "Si146": 1.744, "Hf31": 2.177}, "bond_angles_degrees": [69, 113, 124], "iao_charge": -0.44, "O 1s shift, eV": {"HSE06": 3.4, "r²SCAN": 3.3, "PBEsol": 3.14}, "parts_of_PBEsol's_shift_eV": {"initial_state": 2.65, "final_state": 0.49}, "size_check_eV": 0.03}, {"atom": "O59", "which": "3.3 Å from the defect's centre", "place": "0.2 Å into the amorphous SiO₂ from interface 2", "bonds_angstrom": {"Si128": 1.613, "Hf16": 2.017}, "bond_angles_degrees": [149], "iao_charge": -0.88, "O 1s shift, eV": {"HSE06": 0.28, "r²SCAN": 0.33, "PBEsol": 0.26}, "parts_of_PBEsol's_shift_eV": {"initial_state": -0.48, "final_state": 0.74}, "change_eV": {"HSE06": -0.05, "r²SCAN": -0.04, "PBEsol": -0.03}, "parts_of_PBEsol's_change_eV": {"initial_state": 0.0, "final_state": -0.03}, "size_check_eV": 0.06}, {"atom": "Hf16", "which": "4.9 Å from the defect's centre", "place": "0.8 Å into the amorphous HfO₂ from interface 2", "bonds_angstrom": {"O214": 1.988, "O112": 2.008, "O59": 2.017, "O208": 2.072, "O102": 2.153}, "iao_charge": 1.62, "Hf 4f shift, eV": {"HSE06": 0.24, "r²SCAN": 0.22, "PBEsol": 0.21}, "parts_of_PBEsol's_shift_eV": {"initial_state": 0.01, "final_state": 0.2}, "change_eV": {"HSE06": 0.03, "r²SCAN": 0.03, "PBEsol": 0.02}, "parts_of_PBEsol's_change_eV": {"initial_state": 0.03, "final_state": -0.01}, "size_check_eV": 0.06}], "near_atoms_angstrom": {"O226": [0.0, 0.0, 0.0], "O223": [-1.36, -0.21, 0.42], "Si146": [0.34, -0.62, -1.59], "Hf31": [-0.06, -1.23, 1.8], "O176": [0.77, 0.78, -2.27], "O85": [1.45, -1.75, -1.32], "O118": [-0.96, -1.4, -2.16], "O115": [-0.44, -2.92, 0.69], "Hf27": [-2.63, 1.5, 0.82], "O203": [2.2, 0.28, 2.25], "O187": [1.81, -2.22, 1.43], "O105": [-0.65, 0.13, 3.16], "O157": [-2.28, 2.1, -1.01], "O59": [1.9, 2.68, -0.59], "Si128": [1.92, 1.94, -2.02], "O81": [-1.42, 2.61, 1.94], "Hf21": [1.3, -3.45, -0.23], "Hf16": [2.27, 4.35, 0.5]}, "PBEsol's initial-state changes of the near atoms' lines, with no hole, eV": {"O223 1s": 1.46, "Si146 2p": 0.15, "Hf31 4f": -0.41, "O176 1s": 0.05, "O85 1s": -0.19, "O118 1s": 0.09, "O115 1s": 0.06, "Hf27 4f": -0.28, "O203 1s": -0.33, "O187 1s": 0.02, "O105 1s": -0.03, "O157 1s": -0.09, "O59 1s": 0.0, "Si128 2p": -0.04, "O81 1s": 0.0, "Hf21 4f": -0.23}}, {"charge": "−2", "net_spin_moment_mu_B": 0, "place": "1.4 Å into the amorphous SiO₂ from interface 2", "new_bonds_angstrom": {"Hf15–O115": 2.38, "Hf15–O170": 2.17, "Hf16–O170": 2.21, "Hf21–O226": 1.96, "Hf22–O102": 2.01, "Hf35–O55": 2.23, "Si138–O226": 1.6}, "broken_bonds_angstrom": {"Hf5–O214": 3.07, "Hf15–O55": 3.4, "Hf21–O102": 3.44, "Hf28–O212": 3.02, "Hf35–O43": 3.18, "Si138–O170": 3.12}, "atoms_with_a_hole": [{"atom": "O226", "which": "added", "place": "1.4 Å into the amorphous SiO₂ from interface 2", "bonds_angstrom": {"Si138": 1.605, "Hf21": 1.955}, "bond_angles_degrees": [128], "iao_charge": -0.84, "O 1s shift, eV": {"HSE06": 0.25, "r²SCAN": 0.29, "PBEsol": 0.23}, "parts_of_PBEsol's_shift_eV": {"initial_state": -0.63, "final_state": 0.86}}, {"atom": "O59", "which": "5.0 Å from the defect's centre", "place": "0.2 Å into the amorphous SiO₂ from interface 2", "bonds_angstrom": {"Si128": 1.592, "Hf16": 2.021}, "bond_angles_degrees": [160], "iao_charge": -0.89, "O 1s shift, eV": {"HSE06": -0.2, "r²SCAN": -0.12, "PBEsol": -0.16}, "parts_of_PBEsol's_shift_eV": {"initial_state": -0.98, "final_state": 0.82}, "change_eV": {"HSE06": -0.52, "r²SCAN": -0.49, "PBEsol": -0.46}, "parts_of_PBEsol's_change_eV": {"initial_state": -0.5, "final_state": 0.04}}, {"atom": "Hf16", "which": "4.2 Å from the defect's centre", "place": "1.1 Å into the amorphous HfO₂ from interface 2", "bonds_angstrom": {"O214": 1.944, "O59": 2.021, "O112": 2.051, "O208": 2.162, "O170": 2.208, "O102": 2.226}, "iao_charge": 1.58, "Hf 4f shift, eV": {"HSE06": -0.69, "r²SCAN": -0.65, "PBEsol": -0.61}, "parts_of_PBEsol's_shift_eV": {"initial_state": -0.79, "final_state": 0.18}, "change_eV": {"HSE06": -0.9, "r²SCAN": -0.85, "PBEsol": -0.8}, "parts_of_PBEsol's_change_eV": {"initial_state": -0.77, "final_state": -0.03}}], "near_atoms_angstrom": {"O226": [0.0, 0.0, 0.0], "Si138": [1.07, -1.18, -0.22], "Hf21": [-1.43, 0.1, 1.33], "O67": [2.19, -0.64, -1.22], "O60": [0.31, -2.47, -0.85], "O213": [1.91, -1.59, 1.11], "O170": [-0.28, -1.07, 2.59], "O208": [-1.96, -2.03, 1.01], "O85": [-2.08, 2.14, 1.16], "Si143": [2.2, 0.4, -2.42], "O62": [-3.32, -0.39, -0.08], "O54": [2.11, 1.35, 2.25], "O187": [-0.81, 1.32, 3.04], "O188": [2.15, 1.94, -2.02], "O165": [0.94, 0.21, -3.4], "Hf5": [2.23, -0.66, 2.98], "Si130": [-0.33, -3.41, -1.98], "Hf16": [-0.9, -3.19, 2.5], "O59": [-1.26, -4.73, 1.24]}, "PBEsol's initial-state changes of the near atoms' lines, with no hole, eV": {"Si138 2p": -0.6, "Hf21 4f": -0.69, "O67 1s": -0.6, "O60 1s": -0.65, "O213 1s": -0.13, "O170 1s": -0.94, "O208 1s": -0.55, "O85 1s": -0.26, "Si143 2p": -0.61, "O62 1s": -0.53, "O54 1s": -0.4, "O187 1s": -0.53, "O188 1s": -0.31, "O165 1s": -0.33, "Hf5 4f": -0.38, "Si130 2p": -0.57}}], "agreement_of_the_functionals_on_the_changes": {"margin": 0.1, "all methods": {"on_each_atom's_sign": {"agree": 2, "disagree": 0, "too_close_to_tell": 2}, "on_each_pair's_order": {"agree": 5, "disagree": 0, "too_close_to_tell": 1}}, "r²SCAN against HSE06": {"on_each_atom's_sign": {"agree": 2, "disagree": 0, "too_close_to_tell": 2}, "on_each_pair's_order": {"agree": 5, "disagree": 0, "too_close_to_tell": 1}, "mean_difference": 0.0225, "mean_absolute_difference_as_percent_of_the_mean_size": 6.0, "mean_absolute_difference_in_changes_between_atoms_as_percent_of_their_mean_size": 5.2}, "PBEsol against HSE06": {"on_each_atom's_sign": {"agree": 2, "disagree": 0, "too_close_to_tell": 2}, "on_each_pair's_order": {"agree": 5, "disagree": 0, "too_close_to_tell": 1}, "mean_difference": 0.0425, "mean_absolute_difference_as_percent_of_the_mean_size": 12.7, "mean_absolute_difference_in_changes_between_atoms_as_percent_of_their_mean_size": 11.3}}, "median minutes for one hole on 32 CPUs, with each functional starting from the last one's orbitals": {"PBEsol": 5.3, "r²SCAN": 5.5, "HSE06": 34.2}, "run_times": ["single points of the ground state in VASP, in PBEsol, then r²SCAN, then HSE06, 4 runs (225 to 226 atoms): 2,254 to 3,539 s each on 32 vCPUs (AMD EPYC).", "single points with a core hole in VASP, in PBEsol, then r²SCAN, then HSE06, 18 runs (225 to 226 atoms): 1,518 to 13,042 s each on 32 vCPUs (AMD EPYC, Intel Xeon).", "single points with a core hole in VASP, in PBEsol, then r²SCAN, 2 runs (226 atoms): 2,066 to 2,493 s each on 32 vCPUs (AMD EPYC, Intel Xeon).", "single points with a core hole and no empty bands in VASP, from PBEsol's ground state, in PBEsol (226 atoms): 318 s on 32 vCPUs (Intel Xeon)."]}